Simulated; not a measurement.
{"formula": "Hf2TlC", "space_group": "P6_3/mmc", "property": "surface energy and work function", "of": {"face": "(0 0 0 1)", "terminations": ["Hf, with C at 1.21 Å beneath it as cut", "Tl, with Hf at 2.48 Å beneath it as cut"]}, "method": {"name": "r²SCAN on a slab", "program": "dft", "known_error": "In our r²SCAN tests, work functions were 0.2 eV too low on average and up to 0.7 (37 faces of 16 crystals), and five elements' mean surface energies within 21% of measurement; compounds' are untested."}, "notes": ["The surface stress is rough: in our test on one face of a metal, it went from 0.8 to 1.9 N/m with the mesh and the thickness.", "The cut breaks 31.2 Hf–Tl (3.14 Å) bonds per nm², for the two new faces together.", "The slab's two sides differ, so its energy and stress are their means, and any pair of numbers is in the order of the terminations.", "The slab is bare and stoichiometric. A learned potential (PET-OMat) chose its cut and starting positions, from which r²SCAN relaxed it, with its middle held. A reconstruction may have been missed, and no other thickness was tried.", "The values leave out spin–orbit coupling."], "values": {"mean_surface_energy_J_per_m2": 1.8, "work_function_eV": [4.73, 4.33], "mean_tensile_surface_stress_averaged_over_directions_N_per_m": 3.0, "outer_atoms_move_out_from_slab_middle_A": [{"Hf": 0.03}, {"Tl": 0.1}]}, "structure": {"cell": {"a": 3.334, "c": 14.75}, "sites": [["Hf", "4f", "1/3", "2/3", 0.5818], ["Tl", "2c", "1/3", "2/3", 0.25], ["C", "2a", 0, 0, 0]], "relaxed_in": "r²SCAN", "starting_structure": "a calculated one from the Materials Project", "slab": {"atoms": 8, "thickness_A": 14.8, "surface_cell": {"a": 3.33, "b": 3.33, "gamma": 120.0}}}, "ground_state": {"method": "r²SCAN", "program": "dft", "energy_above_hull_meV_per_atom": 0, "magnetic_order": "none"}, "run_times": {"this_property": ["The learned potential PET-OMat, first guess at the structure, which DFT may not use (8 atoms): 7 s on 4 vCPUs (Intel Xeon).", "The learned potential PET-OMat, screening and relaxations of candidate slabs, 3 runs (at most 112 atoms): from 39 s (1 face) to 2.8 min (13 faces) on 16 vCPUs (Intel Xeon), summing to 4.1 min.", "r²SCAN relaxation in a fixed cell, 2 runs (cell with vacuum): 21 s (8 atoms, 121 k-points, 4 steps) and 3.0 min (32 atoms, 33 k-points, 7 steps) on 4 vCPUs (Intel Xeon 6975P-C).", "r²SCAN relaxation in a fixed cell (32 atoms, 33 k-points, cell with vacuum, 6 steps): 9 s on one H100 GPU.", "r²SCAN single point, 5 runs: from 25 s (8 atoms, 1,445 k-points) to 2.7 min (32 atoms, 68 k-points, cell with vacuum) on 4 vCPUs, summing to 7.1 min.", "r²SCAN single point (32 atoms, 68 k-points, cell with vacuum): 97 s on 16 vCPUs (AMD EPYC).", "Together these used 2.2 vCPU-hours and 9 s of an H100.", "These runs were for 3 cuts of its faces together."]}}